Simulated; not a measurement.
{"formula": "Bi3AuO6", "space_group": "P2/m", "property": "orbital make-up of the electronic states", "method": {"name": "r²SCAN, with Löwdin's projections of the states", "program": "our DFT code", "known_error": "In our tests on 61 crystals, our DFT code and VASP agreed within 0.05 eV on a centre and 1 point on a share nine times in ten, but another choice of orbitals often changes a share by 10 to 60% of itself, and typically moves a centre by 0.1 eV, or by 0.3 for an early metal's d and 0.7 for a metal's p."}, "notes": ["Our DFT code projects the states on free atoms' orbitals, made orthogonal by Löwdin's method, and our own script averages over energy, so counts and shares are approximate.", "A shell's centre is the mean energy of the middle 80% of its filled states, over all its element's atoms, and its marks are the means around their 10% and 90% points. Its count includes its share of the bonds, so a formally empty shell has one too.", "What a shell has below the lowest energy that is counted, as in the 2s bands of N, O and F, is left out, so its count can be short.", "Energies are from the valence-band top, and states are counted down to −12 eV, or −17 for Bi 6s. A shell may have gaps between its marks, so its centre is a mean and needn't be a level. Weight in a distant band can pull a mark far out, and the centre too.", "The shares of the highest filled and the lowest empty state are means over any states that are degenerate with them. Those within 0.3 eV can differ, since a flatter band nearby can outweigh that state.", "The rest of the states lies in shells that aren't named, such as most elements' outer s, or in no orbital, as between the atoms. Most metals' empty p shells aren't projected on, so their neighbours' counts and shares take in part of that weight.", "These states are calculated without spin–orbit coupling, which would split Au 5d and Bi 6p.", "The remaining notes are on the crystal's structure and ground state.", "In our tests on compounds of Rh, Ir, Pd, Pt or Au with oxygen or a halogen, the gap in r²SCAN was typically 30 to 50% narrower than HSE06's, which may itself be too wide."], "structure": {"cell": {"a": 3.981, "b": 5.66, "c": 6.98, "beta": 100.2}, "sites": [["Bi", "1a", 0, 0, 0], ["Bi", "2n", 0.3904, 0.5, 0.7389], ["Au", "1c", 0, 0, 0.5], ["O", "2j", 0.5, 0.2674, 0], ["O", "4o", 0.0679, 0.2424, 0.3016]], "relaxed_in": "r²SCAN", "starting_structure": "a calculated one, made by putting other elements into a structure from the Materials Project or the Crystallography Open Database and relaxing it with the learned potential PET-OMat"}, "values": {"filled_shells": {"Bi 6s": {"electrons_per_atom": 1.8, "centre_eV": -8.74, "lower_mark_eV": -10.6, "upper_mark_eV": -1.3}, "Bi 6p": {"electrons_per_atom": 1.3, "centre_eV": -3.99, "lower_mark_eV": -6.1, "upper_mark_eV": -1.8}, "Au 5d": {"electrons_per_atom": 8.8, "centre_eV": -4.43, "lower_mark_eV": -6.4, "upper_mark_eV": -1.6}, "O 2p": {"electrons_per_atom": 5.0, "centre_eV": -3.07, "lower_mark_eV": -6.4, "upper_mark_eV": -0.9}}, "shares_within_0.3_eV_of_the_valence_band_top_percent": {"O 2p": 70, "Au 5d": 13, "Bi 6s": 12, "Bi 6p": 2, "the rest": 2}, "shares_within_0.3_eV_of_the_conduction_band_bottom_percent": {"O 2p": 41, "Au 5d": 33, "Bi 6p": 14, "Bi 6s": 2, "the rest": 10}, "shares_of_the_highest_filled_state_percent": {"O 2p": 70, "Au 5d": 16, "Bi 6s": 12, "the rest": 2}, "shares_of_the_lowest_empty_state_percent": {"O 2p": 39, "Au 5d": 35, "Bi 6p": 13, "Bi 6s": 2, "the rest": 11}}, "ground_state": {"method": "r²SCAN", "program": "our DFT code", "energy_above_hull_meV_per_atom": 24, "magnetic_order": "none"}, "notes_on_the_results": {"notes": ["The remaining notes are on the crystal's structure and ground state.", "The crystal's relaxation began in space group P-1 with 10 atoms in the primitive cell, and ended within 0.03 Å of the higher symmetry of space group P2/m."]}, "run_times": {"this_property": ["Our DFT code, r²SCAN single point with density of states (10 atoms, 140 k-points, 1,120-point k-mesh for the density of states): 62 s on 16 vCPUs (Intel Xeon)."]}}